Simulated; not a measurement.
{"formula": "Y3IrPt2In2Sn", "space_group": "Amm2", "property": "Bader charges", "method": {"name": "r²SCAN, with Bader's analysis of the density", "program": "our DFT code", "known_error": "In our tests on over 100 crystals, our DFT code's and VASP's mean charges of an element differed by 0.01 e in the median, and by about 0.3 e at most, in perchlorates, where our DFT code's match a calculation with all the electrons."}, "notes": ["A Bader charge is not an oxidation state: in a salt it's usually smaller, and in an alloy it also counts how the atoms share the space.", "Our own script averages the atoms' charges, and gives any maximum of the density on a bond between two like atoms of a non-metal or metalloid to those atoms.", "Electrons between the atoms, as in an electride, count as an atom's unless the density has a maximum there.", "The values leave out spin–orbit coupling."], "values": {"mean_charges_e": {"Y": 1.74, "Ir": -1.66, "Pt": -1.9, "In": 0.09, "Sn": 0.05}, "mean_basin_volumes_Å3": {"Y": 15.2, "Ir": 25.2, "Pt": 29.1, "In": 21.2, "Sn": 22.3}}, "structure": {"cell": {"a": 3.865, "b": 13.209, "c": 7.585}, "sites": [["Y", "2a", 0, 0, 0], ["Y", "4d", 0, 0.2023, 0.3951], ["Ir", "2a", 0, 0, 0.5904], ["Pt", "4e", 0.5, 0.1661, 0.0991], ["In", "4e", 0.5, 0.1291, 0.7265], ["Sn", "2b", 0.5, 0, 0.3405]], "relaxed_in": "r²SCAN", "starting_structure": "a calculated one from the Open Quantum Materials Database"}, "ground_state": {"method": "r²SCAN", "program": "our DFT code", "energy_above_hull_meV_per_atom": 1, "magnetic_order": "none"}, "run_times": {"this_property": ["Our DFT code, r²SCAN single point with Bader charges (9 atoms, 480 k-points): 57 s on 4 vCPUs (AMD EPYC)."]}}